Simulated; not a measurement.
{"formula": "SrCa2Sn3Te6", "space_group": "C2/m", "property": "orbital make-up of the electronic states", "method": {"name": "r²SCAN+rVV10, with Löwdin's projections of the states", "program": "our DFT code", "known_error": "In our tests on 61 crystals, our DFT code and VASP agreed within 0.05 eV on a centre and 1 point on a share nine times in ten, but another choice of orbitals often changes a share by 10 to 60% of itself, and typically moves a centre by 0.1 eV, or by 0.3 for an early metal's d and 0.7 for a metal's p."}, "notes": ["Our DFT code projects the states on free atoms' orbitals, made orthogonal by Löwdin's method, and our own script averages over energy, so counts and shares are approximate.", "A shell's centre is the mean energy of the middle 80% of its filled states, over all its element's atoms, and its marks are the means around their 10% and 90% points. Its count includes its share of the bonds, so a formally empty shell has one too.", "Energies are from the valence-band top, and states are counted down to −17 eV. A shell may have gaps between its marks, so its centre is a mean and needn't be a level. Weight in a distant band can pull a mark far out, and the centre too.", "The shares of the highest filled and the lowest empty state are means over any states that are degenerate with them. Those within 0.3 eV can differ, since a flatter band nearby can outweigh that state.", "The rest of the states lies in shells that aren't named, such as most elements' outer s, or in no orbital, as between the atoms. Most metals' empty p shells aren't projected on, so their neighbours' counts and shares take in part of that weight.", "The empty d shells of Sr and Ca are projected on for the shares, and not for the counts.", "The d shells of Sr and Ca are wide enough to take in part of the neighbours' states, so their weight in the filled states can be too high.", "These states are calculated without spin–orbit coupling, which would split Sn 5p and Te 5p.", "The remaining notes are on the crystal's structure and ground state.", "The gap in r²SCAN+rVV10 is typically 20 to 30% too narrow, by our tests.", "With spin–orbit coupling a gap in r²SCAN+rVV10 is usually too narrow, so it needn't be nearer the real one than the gap without."], "values": {"filled_shells": {"Sn 5s": {"electrons_per_atom": 1.9, "centre_eV": -5.92, "lower_mark_eV": -8.9, "upper_mark_eV": -0.8}, "Sn 5p": {"electrons_per_atom": 1.8, "centre_eV": null, "lower_mark_eV": null, "upper_mark_eV": -2.2}, "Te 5s": {"electrons_per_atom": 1.8, "centre_eV": -11.05, "lower_mark_eV": -11.6, "upper_mark_eV": -9.3}, "Te 5p": {"electrons_per_atom": 4.9, "centre_eV": -2.41, "lower_mark_eV": -4.6, "upper_mark_eV": -1.0}}, "shares_within_0.3_eV_of_the_valence_band_top_percent": {"Te 5p": 64, "Sn 5s": 23, "Ca 3d": 3, "Sn 5p": 3, "Sr 4d": 3, "Te 5s": 2, "the rest": 2}, "shares_within_0.3_eV_of_the_conduction_band_bottom_percent": {"Sn 5p": 61, "Te 5s": 14, "Te 5p": 7, "Ca 3d": 5, "Sr 4d": 2, "the rest": 11}, "shares_of_the_highest_filled_state_percent": {"Te 5p": 69, "Sn 5s": 26, "Te 5s": 1, "the rest": 3}, "shares_of_the_lowest_empty_state_percent": {"Sn 5p": 61, "Te 5s": 21, "Ca 3d": 2, "Te 5p": 2, "Sr 4d": 1, "the rest": 12}}, "structure": {"cell": {"a": 19.835, "b": 4.532, "c": 9.125, "beta": 103.71}, "sites": [["Sr", "2a", 0, 0, 0], ["Ca", "4i", 0.3321, 0, 0.6644], ["Sn", "2c", 0, 0, 0.5], ["Sn", "4i", 0.3328, 0, 0.168], ["Te", "4i", 0.1669, 0, 0.5839], ["Te", "4i", 0.1708, 0, 0.088], ["Te", "4i", 0.4974, 0, 0.7406]], "relaxed_in": "r²SCAN+rVV10", "starting_structure": "a calculated one from the Alexandria database"}, "ground_state": {"method": "r²SCAN+rVV10", "program": "our DFT code", "energy_above_hull_meV_per_atom": 58, "magnetic_order": "none"}, "notes_on_the_results": {"notes": ["Part of Sn 5p lies far down, among the s bands, which pull its lower mark down to −10.6 eV, and can pull its centre too, which comes out at −3.96 eV, so neither is given as a value."]}, "run_times": {"this_property": ["Our DFT code, r²SCAN+rVV10 single point with density of states, 2 runs (12 atoms, 108 k-points, 1,183-point k-mesh for the density of states): 76 to 87 s each on 16 vCPUs (AMD EPYC).", "Of these, the runs added for the analysis of the shells (methods run: r²SCAN+rVV10) used 23 vCPU-minutes.", "Of these, the runs added for the analysis of the band edges (methods run: r²SCAN+rVV10) used 20 vCPU-minutes.", "A calculation may also rest on runs that weren't added for it."]}}